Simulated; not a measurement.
{"formula": "LaBiO2S", "space_group": "P2_1/m", "property": "relaxed structure and formation energy", "method": {"name": "r²SCAN", "program": "dft", "known_error": "On oxides and halides in our tests, it missed measured formation enthalpies by 0.07 eV per atom and volumes by 1% on average. Its competing phases and elements may have used any of our builds. Put on one zero, their energies agreed within 0.13 meV per atom in nine of ten, but about one magnetic run in fifty ended in another state."}, "notes": ["A learned potential took the relaxation's first steps, and DFT finished it. No distortion of lower symmetry was looked for, except any that an order of spins or orbitals brings, so the crystal may be unstable against one.", "The values with spin–orbit coupling rest on a further run, with no atom moved. All the others leave it out. In our tests on four compounds of Pb, formation energies lay 0.12 eV per atom below measured enthalpies on average without the coupling, and 0.03 below with it.", "The hull is built from a list of measured and predicted phases of these elements, in the same method. Most of those were relaxed by a learned potential and then loosely by DFT, which in a few left the potential's cell as it was.", "Without spin–orbit coupling, which lowers free atoms of Tl, Pb, Bi and Po, the cohesive energy is too high.", "A label such as O1 counts that element's sites, in the structure's order.", "Our list of phases has no other structure of this formula, so none was compared.", "Without spin–orbit coupling, the gap in r²SCAN of a compound of Pb, Bi or Po can be far wider than the real one, as it is in PbTe and Bi₂Te₃.", "With spin–orbit coupling a gap in r²SCAN is usually too narrow, so it needn't be nearer the real one than the gap without."], "values": {"formation_energy_eV_per_atom": -2.227, "energy_above_hull_meV_per_atom": 43, "cohesive_energy_eV_per_atom": 5.2, "band_gap_eV": 2.88, "gap_is_direct": false, "least_direct_gap_eV": 3.13, "density_g_per_cm3": 6.72, "volume_Å3_per_atom": 20.37, "magnetic_order": "none", "formation_energy_with_spin_orbit_eV_per_atom": -2.138, "band_gap_with_spin_orbit_eV": 2.52, "least_direct_gap_with_spin_orbit_eV": 2.76, "dimensions_of_bonding": 3, "is_polar": false, "nearest_neighbours_Å": {"Bi–O": 2.21, "La–O": 2.39, "La–S": 2.91}, "neighbours": {"La": "4 O (2 at 2.39, 1 at 2.46 and 1 at 2.55 Å) and 3 S (1 at 2.91 and 2 at 3.09 Å)", "Bi": "4 O (1 at 2.21, 1 at 2.25 and 2 at 2.32 Å) and 3 S (1 at 3.20 and 2 at 3.34 Å)", "O1": "3 Bi (1 at 2.25 and 2 at 2.32 Å) and 1 La at 2.55 Å", "O2": "1 Bi at 2.21 Å and 3 La (2 at 2.39 and 1 at 2.46 Å)", "S": "3 La (1 at 2.91 and 2 at 3.09 Å) and 3 Bi (1 at 3.20 and 2 at 3.34 Å)"}, "shortest_distances_of_other_pairs_Å": {"Bi–Bi": 3.71, "La–Bi": 3.77, "La–La": 3.78}, "lowest_mixture_of_other_formulas": [{"formula": "La2O2(SO4)", "space_group": "C2/c", "share_of_atoms": 0.45, "formation_energy_eV_per_atom": -2.959, "structure_is_from": "the Materials Project"}, {"formula": "LaBiOS2", "space_group": "P4/nmm", "share_of_atoms": 0.333, "formation_energy_eV_per_atom": -1.949, "structure_is_from": "the Materials Project"}, {"formula": "Bi", "share_of_atoms": 0.133}, {"formula": "La2O2S", "space_group": "P-3m1", "share_of_atoms": 0.083, "formation_energy_eV_per_atom": -3.46, "structure_is_from": "the Materials Project"}], "energy_above_that_mixture_meV_per_atom": 43}, "structure": {"cell": {"a": 6.617, "b": 4.132, "c": 7.788, "beta": 106.93}, "sites": [["La", "2e", 0.2023, 0.25, 0.4309], ["Bi", "2e", 0.1867, 0.25, 0.919], ["O", "2e", 0.9801, 0.25, 0.1033], ["O", "2e", 0.9846, 0.25, 0.6383], ["S", "2e", 0.5616, 0.25, 0.2874]], "relaxed_in": "r²SCAN", "before_relaxation": {"source": "a calculated one from the Alexandria database", "space_group": "P2_1/m", "cell": {"a": 6.63, "b": 4.16, "c": 7.812, "beta": 107.53}, "sites": [["La", "2e", 0.2005, 0.25, 0.4318], ["Bi", "2e", 0.1912, 0.25, 0.9219], ["O", "2e", 0.9807, 0.25, 0.1062], ["O", "2e", 0.9816, 0.25, 0.6324], ["S", "2e", 0.5557, 0.25, 0.2805]]}}, "notes_on_the_results": {"notes": ["Through its 4 O and 3 S, La shares a face with 1 Bi, edges with 6 La and 3 Bi, and corners with 6 Bi. Through its 4 O and 3 S, Bi shares a face with 1 La, edges with 3 La and 6 Bi, and corners with 6 La.", "The formation energy is relative to double hcp La, rhombohedral Bi, O₂ molecules and orthorhombic S₈.", "No moments survive from a start with parallel spins.", "The band gap is indirect, from the zone-boundary point k = (0, 0, 0.5) to a point near k = (0.32, 0.37, 0.28). The least direct gap lies at a point near k = (0.29, 0.36, 0.24). Here k is in the reciprocal axes of the conventional cell."]}, "run_times": {"relaxation_and_ground_state": ["The learned potential PET-MAD, first guess at the structure, which DFT may not use (10 atoms): 17 s on 4 vCPUs (AMD EPYC).", "r²SCAN single point, 3 runs (10 atoms): from 8 s (32 k-points) to 18 s (200 k-points) on 4 vCPUs (AMD EPYC), summing to 40 s.", "r²SCAN relaxation (10 atoms, 50 k-points, 7 steps): 17 s on 4 vCPUs (AMD EPYC).", "r²SCAN single point with band energies (10 atoms, 50 k-points, bands at 112 k-points): 7 s on 16 vCPUs (AMD EPYC).", "r²SCAN single point with band energies (10 atoms, 50 k-points, bands at 38 k-points): 11 s on 4 vCPUs (AMD EPYC).", "r²SCAN+SOC single point with band energies, 2 runs (10 atoms, 32 k-points): 10 s (with a search for the band edges over many further k-points) and 11 s (bands at 16 k-points) on 16 vCPUs (AMD EPYC).", "Together these used 13 vCPU-minutes."]}}